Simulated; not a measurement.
{"formula": "CaLaMnFeO6", "space_group": "Pc", "property": "electric field gradients and quadrupole couplings", "method": {"name": "r²SCAN+U (U = 1.7 eV on Mn and 2.5 eV on Fe)", "program": "dft", "known_error": "In our tests on 74 crystals, none a known magnet or with a U, 83 quadrupole couplings lay typically 10% from the measured ones, but small ones can be far off, and in four salts with nearly degenerate d orbitals Fe's Mössbauer splittings were mostly 1.6 to 3 times too large."}, "notes": ["The gradients are for atoms at rest. Vzz is the tensor's principal value of largest size. A coupling is the size of eQVzz/h, for the isotope's tabulated quadrupole moment Q (Stone, IAEA, INDC(NDS)-0833, 2021). A site's number counts its element's sites in the structure's order.", "The gradients are those of the magnetic state, whose order, uneven filling of the orbitals or slight distortion can give a site a gradient or an asymmetry that the structure's symmetry forbids. Where it makes a site's atoms differ, the largest is given. An NQR line leaves out the hyperfine field of that order, which would split it.", "The remaining notes are on the crystal's structure and ground state.", "In our tests on oxides, the gap in r²SCAN with a U missed measured ones by 0.5 eV on average, and was about as often too wide as too narrow.", "r²SCAN+U can choose the wrong magnetic order, or give one to a crystal that really has none."], "caution": "Some of these results are doubtful; see the notes after them.", "structure": {"cell": {"a": 5.427, "b": 5.438, "c": 9.385, "beta": 125.24}, "sites": [["Ca", "2a", 0, 0.2145, 0], ["La", "2a", 0.4877, 0.273, 0.4997], ["Mn", "2a", 0.2423, 0.2502, 0.7503], ["Fe", "2a", 0.7414, 0.2509, 0.2491], ["O", "2a", 0.0023, 0.4616, 0.7877], ["O", "2a", 0.0575, 0.0228, 0.2826], ["O", "2a", 0.4146, 0.472, 0.2118], ["O", "2a", 0.4812, 0.0319, 0.7174], ["O", "2a", 0.5588, 0.2595, 0.9944], ["O", "2a", 0.9363, 0.2359, 0.5051]], "relaxed_in": "r²SCAN+U (U = 1.7 eV on Mn and 2.5 eV on Fe)", "starting_structure": "a calculated one from the Materials Project"}, "values": {"sites": {"Ca": {"Vzz_1e21_V_per_m2": -1.96, "asymmetry": 0.41, "isotope": "43Ca", "quadrupole_coupling_size_MHz": 1.93, "highest_NQR_line_MHz": 0.407}, "La": {"Vzz_1e21_V_per_m2": -9.55, "asymmetry": 0.53, "isotope": "139La", "quadrupole_coupling_size_MHz": 47.5, "highest_NQR_line_MHz": 9.89}, "Mn": {"Vzz_1e21_V_per_m2": -0.157, "asymmetry": 0.81, "Vzz_axis": "at 42° to its shortest bond (to O)", "isotope": "55Mn", "quadrupole_coupling_size_MHz": 1.25, "highest_NQR_line_MHz": 0.342}, "Fe": {"Vzz_1e21_V_per_m2": 0.27, "asymmetry": 0.98}, "O1": {"Vzz_1e21_V_per_m2": 7.81, "asymmetry": 0.26, "isotope": "17O", "quadrupole_coupling_size_MHz": 4.83, "highest_NQR_line_MHz": 1.43}, "O2": {"Vzz_1e21_V_per_m2": 7.92, "asymmetry": 0.03, "isotope": "17O", "quadrupole_coupling_size_MHz": 4.9, "highest_NQR_line_MHz": 1.47}, "O3": {"Vzz_1e21_V_per_m2": 7.82, "asymmetry": 0.26, "isotope": "17O", "quadrupole_coupling_size_MHz": 4.84, "highest_NQR_line_MHz": 1.43}, "O4": {"Vzz_1e21_V_per_m2": 7.91, "asymmetry": 0.04, "isotope": "17O", "quadrupole_coupling_size_MHz": 4.9, "highest_NQR_line_MHz": 1.47}, "O5": {"Vzz_1e21_V_per_m2": 7.84, "asymmetry": 0.21, "isotope": "17O", "quadrupole_coupling_size_MHz": 4.85, "highest_NQR_line_MHz": 1.44}, "O6": {"Vzz_1e21_V_per_m2": 7.98, "asymmetry": 0.13, "isotope": "17O", "quadrupole_coupling_size_MHz": 4.94, "highest_NQR_line_MHz": 1.48}}}, "ground_state": {"method": "r²SCAN+U", "program": "dft", "energy_above_hull_meV_per_atom": 0, "magnetic_order": "ferromagnetic"}, "notes_on_the_results": {"notes": ["By Löwdin's projections, Mn's d orbitals hold 4.98 electrons, and dxy + dx²−y² − (dxz + dyz)/2 − dz² is 0.00, with z along the axis of Vzz. These counts move charge from anions to cations, so they compare only between sites with like neighbours, and to about 0.03 electron. A positive imbalance makes Vzz more positive, but uneven p orbitals, which aren't counted, often outweigh it.", "Where the asymmetry is near 1, Vzz's sign and axis say little.", "The remaining notes are on the crystal's structure and ground state.", "The gap depends on the magnetic order: on the k-points of the final runs in r²SCAN+U, an order with opposed spins at +18.5 meV per Mn or Fe atom has a gap about 0.4 eV wider than the given order's."]}, "run_times": {"this_property": ["r²SCAN+U single point with electric field gradients (20 atoms, 192 k-points, spin-polarised): 65 s on 16 vCPUs (AMD EPYC).", "r²SCAN+U single point (20 atoms, 192 k-points, spin-polarised): 70 s on 16 vCPUs (AMD EPYC).", "Together these used 36 vCPU-minutes."]}}